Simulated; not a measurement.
{"step": "HF* + O* → OH* + F*", "face": "Ru(0001)", "about": "Part of a network of reactions for the thermal atomic layer deposition of Ru on itself. The slab was cut from the crystal at rev-vdW-DF2's lattice (a = 2.711, c = 4.276 Å), and is 6.4 Å thick, with its lowest 50% of atoms held. In rev-vdW-DF2's tests of this slab with Cl, CO and an adatom, a finer k-mesh than the energies' moved an energy of adsorption by up to 0.01 eV (0.5%), a wider cell (where the site was the same) by 0.01 eV (0.6%), and more held layers by 0.07 eV (3.3%), where the percentages are of those energies' mean size.", "method": "Plane-wave PAW DFT in our DFT code. rev-vdW-DF2 made the structures and vibrations, from starts that learned potentials proposed, and r²SCAN+rVV10, optB88-vdW and RPBE are single points on those structures. optB88-vdW is close kin to rev-vdW-DF2, so their agreement shows little, and RPBE has no dispersion, so it binds large fragments too weakly. A star marks what is adsorbed. Each fragment is alone in its cell on a clean face, where a film that grows is crowded and rough. Energies are electronic, with no zero-point energy unless they say so. The slab is Ru64, with its lowest 32 atoms held, in a cell of 1.02 nm² by 22.5 Å, with a dipole correction. Its k-mesh is 2×2 shifted for structures and 3×3 shifted for energies, which are extrapolated from a Gaussian smearing of 0.2 eV. Each energy had a search for lower electronic states. rev-vdW-DF2's also tested for a magnet, and the other methods have spin only where it found one. Wavenumbers are with the slab held still, so by the reduced mass the stretch of a bond to one of its atoms is too low, by up to about half where that atom is much the lighter. Reactants and products are each at their lowest found, and apart, from runs that aren't among those timed here. Atoms count as bonded within 1.22 times the sum of their covalent radii plus 0.1 Å, and hollows of different stacking aren't told apart.", "search": "The learned potential PET-MAD began 18 scans and 40 guesses with the bonds half made, and refined the lowest, which it also tried at 24 other places. Another learned potential climbed from 32 copies of the lowest tops. DFT tried 2 of the lowest paths, and a lower one may exist. Moves between sites and conformers are taken to be faster than the step. One calculator jumped between all these structures, which is the likely cause of any warning on its trajectory's energy.", "known_errors": ["Against 15 barriers of small molecules on Ru, Rh, Ir and NiAl, derived from measurements (three are those of functionals that match molecular beams, one of them RPBE), the mean absolute error was 0.41 eV (46% of the mean size) in rev-vdW-DF2, 0.50 (55%) in r²SCAN+rVV10, 0.35 (39%) in optB88-vdW and 0.16 (18%) in RPBE. On average rev-vdW-DF2 put the 7 from the gas 0.56 eV (77%) too low, the 5 splittings on the surface 0.29 eV (31%) too low and the 3 recombinations 0.28 eV (22%) too high. In rev-vdW-DF2, 29 differences between them of over 0.2 eV (0.87 on average) were 58% off, and 86% had the right sign. So rev-vdW-DF2 missed our pass mark (0.2 eV and 25%, with differences under 50% off and 85% right in sign). RPBE met it. Trends between faces are barely tested. No measured case had a halogen, a precursor or a large ligand, or was on Mo or a silicide.", "A random 162 steps were searched again on PET-MAD alone, about three times as hard and from another seed. In rev-vdW-DF2 its top was over 0.1 eV lower (about 14% of a typical barrier) in 24, and that much higher in 11. Only 10 of the lower ones were converged saddles that lead to the products, and those were at most 0.5 eV lower.", "As a test of the program alone, VASP made r²SCAN+rVV10 single points on the same structures for 1099 steps of smaller fragments without spin. Its barriers differed from our DFT code's by a mean 0.004 eV (0.6% of their mean size), and by at most 0.03."], "outcome": "The top is a saddle that was converged on DFT's forces, with a negative curvature along its mode. DFT relaxations from its two sides gave the structures before and after it. Those could stop at 0.05 eV/Å, so either may be a shelf and no true minimum.", "top_above_the_reactants_eV": {"rev-vdW-DF2": 0.14, "r²SCAN+rVV10": 0.14, "optB88-vdW": 0.13, "RPBE": 0.24, "range": "0.11 eV, 68% of their mean size (0.01 eV without RPBE)"}, "reaction_energy_eV": {"rev-vdW-DF2": -0.06, "r²SCAN+rVV10": -0.14, "optB88-vdW": -0.09, "RPBE": 0.1, "range": "0.24 eV, of values near zero (0.08 eV without RPBE)", "signs": "differ, but only by RPBE's"}, "rates": {"about": "By transition-state theory, at kT/h over the highest in free energy of the top and the two sides, with no tunnelling, diffusion or count of equivalent paths. Where two fragments meet, a constant is per site, and is to be multiplied by both coverages. The adsorbate's atoms vibrate harmonically on a rigid slab, with imaginary modes and those under 50 cm⁻¹ raised to that, which understates the entropy of what is loosely bound.", "°C": [200, 300, 400], "forward": {"rev-vdW-DF2_zero_point_change_to_the_top_eV": -0.06, "rev-vdW-DF2_prefactor_over_the_top_at_300_°C_per_s": "3.1e+11", "log10_rate_constant_per_s": {"rev-vdW-DF2": [10.8, 10.8, 10.9], "r²SCAN+rVV10": [10.7, 10.8, 10.9], "optB88-vdW": [10.9, 10.9, 11.0], "RPBE": [9.6, 9.9, 10.1], "range": [1.3, 1.0, 0.9], "range_without_RPBE": [0.2, 0.1, 0.1]}}, "backward": {"rev-vdW-DF2_zero_point_change_to_the_top_eV": -0.09, "rev-vdW-DF2_prefactor_over_the_top_at_300_°C_per_s": "2.0e+12", "log10_rate_constant_per_s": {"rev-vdW-DF2": [11.2, 11.4, 11.5], "r²SCAN+rVV10": [10.3, 10.7, 10.9], "optB88-vdW": [11.1, 11.2, 11.4], "RPBE": [11.8, 11.8, 11.9], "range": [1.5, 1.1, 1.0], "range_without_RPBE": [0.9, 0.7, 0.6]}}}, "in_rev-vdW-DF2": {"apart": {"HF*": "no bond to the slab", "O*": "O to 3 Ru", "F*": "F to 3 Ru", "OH*": "O to 3 Ru"}, "along_the_path": {"before": {"eV_against_the_top_on_the_structures_mesh": -0.22, "parting_F1–H2_Å": 0.96, "forming_H2–O3_Å": 1.82, "bonded": "O to 3 Ru"}, "top": {"eV_against_the_top_on_the_structures_mesh": 0.0, "parting_F1–H2_Å": 1.18, "forming_H2–O3_Å": 1.22, "bonded": "F to 1 Ru; O to 3 Ru"}, "after": {"eV_against_the_top_on_the_structures_mesh": -0.22, "parting_F1–H2_Å": 1.69, "forming_H2–O3_Å": 1.0, "bonded": "F to 1 Ru; O to 2 Ru"}}, "at_the_top": {"bonds_to_the_slab_Å": {"F1–Ru(s)": [2.18], "O3–Ru(s)": [2.06, 2.06, 2.35]}, "own_bonds_Å": {"F1–H2": 1.18, "H2–O3": 1.22}, "bader_charge_e": -1.04, "bader_charges_e": {"F1": -0.69, "H2": 0.65, "O3": -1.0}, "work_function_eV": {"clean": 5.3, "with_it": 5.5}, "d_band_centre_of_the_bonded_atoms_when_clean_eV": -1.46, "largest_move_of_a_slab_atom_Å": 0.05, "wavenumbers_cm-1": "719i 115 156 301 359 493 627 1126 1338", "structure_Å": "F1 0.00 0.00 2.15; H2 -1.01 -0.59 2.01; O3 -1.95 -1.13 1.46; Ru(s) 0.48 0.28 0.04; Ru(s) -3.59 -2.07 0.05; Ru(s) -2.26 0.31 0.02; Ru(s) -0.86 -2.11 0.02"}}, "run_times": ["a search for a fragment's poses with the learned potential PET-MAD (66 atoms): 107 s on 16 vCPUs (AMD EPYC).", "a search for a step's saddles with the learned potential PET-MAD (67 atoms): 845 s on 16 vCPUs (AMD EPYC).", "rev-vdW-DF2 search for a saddle and its ends in our DFT code, with the learned potential PET-MAD choosing the steps (67 atoms): 510 s on 16 vCPUs (AMD EPYC).", "rev-vdW-DF2 relaxation of a slab in our DFT code (64 atoms): 29 s on 16 vCPUs (AMD EPYC).", "rev-vdW-DF2 single point on a slab in our DFT code, with a search for lower electronic states, 3 runs (64 to 67 atoms): 16 to 361 s each on 16 vCPUs (AMD EPYC).", "r²SCAN+rVV10 single point on a slab in our DFT code, with a search for lower electronic states, 2 runs (64 to 67 atoms): 130 to 228 s each on 16 vCPUs (AMD EPYC).", "optB88-vdW single point on a slab in our DFT code, with a search for lower electronic states, 2 runs (64 to 67 atoms): 32 to 71 s each on 16 vCPUs (AMD EPYC).", "RPBE single point on a slab in our DFT code, with a search for lower electronic states, 2 runs (64 to 67 atoms): 24 to 49 s each on 16 vCPUs (AMD EPYC).", "searches for saddles and their ends with a learned potential, and not DFT (67 atoms): 32 s on one shared H100.", "rev-vdW-DF2 force constants of an adsorbate by finite differences in our DFT code (67 atoms): 268 s on 16 vCPUs (AMD EPYC)."]}